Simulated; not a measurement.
{"formula": "Y2Rh5CuB2", "space_group": "P4/mbm", "property": "electric field gradients and quadrupole couplings", "method": {"name": "r²SCAN", "program": "dft", "known_error": "In our tests on 74 crystals, 83 quadrupole couplings of various elements lay typically 10% from the measured ones, and within 25% four times in five, though small ones can be far off."}, "notes": ["The gradients are for atoms at rest. Vzz is the tensor's principal value of largest size. A coupling is the size of eQVzz/h, for the isotope's tabulated quadrupole moment Q (Stone, IAEA, INDC(NDS)-0833, 2021). A site's number counts its element's sites in the structure's order."], "caution": "Some of these results are doubtful; see the notes after them.", "structure": {"cell": {"a": 9.393, "c": 3.17}, "sites": [["Y", "4g", 0.176, 0.676, 0], ["Rh", "2c", 0, 0.5, 0.5], ["Rh", "8j", 0.0697, 0.219, 0.5], ["Cu", "2a", 0, 0, 0], ["B", "4g", 0.3758, 0.8758, 0]], "relaxed_in": "r²SCAN", "starting_structure": "a calculated one from the Alexandria database"}, "values": {"sites": {"Y": {"Vzz_1e21_V_per_m2": 9.3, "asymmetry": 0.62}, "Rh1": {"Vzz_1e21_V_per_m2": -10.4, "asymmetry": 0.24}, "Rh2": {"Vzz_1e21_V_per_m2": 5.16, "asymmetry": 0.97}, "Cu": {"Vzz_1e21_V_per_m2": 0.28, "asymmetry": 0.0, "Vzz_axis": "along c", "isotope": "63Cu", "quadrupole_coupling_size_MHz": 1.49, "highest_NQR_line_MHz": 0.744}, "B": {"Vzz_1e21_V_per_m2": 0.35, "asymmetry": 0.65, "isotope": "11B", "quadrupole_coupling_size_MHz": 0.344, "highest_NQR_line_MHz": 0.184}}}, "ground_state": {"method": "r²SCAN", "program": "dft", "energy_above_hull_meV_per_atom": 59, "magnetic_order": "none"}, "notes_on_the_results": {"notes": ["At Cu, a coarser mesh of k-points changes the gradient by 8%.", "By Löwdin's projections, Cu's d orbitals hold 9.71 electrons, and dxy + dx²−y² − (dxz + dyz)/2 − dz² is 0.00, with z along the axis of Vzz. These counts move charge from anions to cations, so they compare only between sites with like neighbours, and to about 0.03 electron. A positive imbalance makes Vzz more positive, but uneven p orbitals, which aren't counted, often outweigh it.", "At Y, Rh1, Rh2 and B, a coarser mesh of k-points may change the gradient by up to a quarter, or by 0.04 × 10²¹ V/m² where it is small.", "Where the asymmetry is near 1, Vzz's sign and axis say little."]}, "run_times": {"this_property": ["r²SCAN single point with electric field gradients, 2 runs (20 atoms): 26 s (650 k-points) and 34 s (324 k-points) on 16 vCPUs (Intel Xeon).", "r²SCAN single point (20 atoms, 324 k-points): 28 s on 16 vCPUs (Intel Xeon).", "Together these used 23 vCPU-minutes."]}}